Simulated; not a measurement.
{"formula": "Y2MnSn2", "space_group": "C2/m", "property": "magnetic ground state among collinear orders", "method": {"name": "r²SCAN", "program": "dft", "known_error": "On metals of V to Ni other than oxides and halides in our tests, it told rightly whether a magnet has a net moment or is an antiferromagnet in 82 of 96, made strong magnets' net moments 14% too large on average, and gave moments to 13 of 22 that have no magnetic order. Its competing phases and elements may have used any of our builds. Put on one zero, their energies agreed within 0.13 meV per atom in nine of ten, but about one magnetic run in fifty ended in another state."}, "notes": ["The moments are spins alone, and a site's is that within a sphere whose radius is about 0.4 of its atom's shortest bond.", "A label such as Y1 counts that element's sites, in the structure's order.", "The values with spin–orbit coupling rest on a further run, with no atom moved and the spins started along c. All the others leave it out.", "Plain r²SCAN's moments in the antiferromagnetic metals that we tested were about right where the measured ones are large, but 1 to 2 μB too high where those are about 2 μB or less. Plain r²SCAN also gives moments, small or large, to many metals that have no magnetic order."], "caution": "Some of these results are doubtful; see the notes after them.", "structure": {"cell": {"a": 11.392, "b": 4.541, "c": 10.831, "beta": 116.95}, "sites": [["Y", "4i", 0.0026, 0, 0.1717], ["Y", "4i", 0.1834, 0, 0.6083], ["Mn", "4i", 0.2844, 0, 0.15], ["Sn", "4i", 0.3517, 0, 0.9302], ["Sn", "4i", 0.4706, 0, 0.6175]], "relaxed_in": "r²SCAN", "starting_structure": "a calculated one from the Alexandria database"}, "values": {"magnetic_order": "antiferromagnetic", "kind_of_order_is_decided_in_this_method": true, "net_moment_μB_per_formula_unit": 0.0, "site_moments_μB": {"Y1": [0.07, -0.07], "Y2": [0.15, -0.15], "Mn": [3.87, -3.87]}, "with_spin_orbit": {"sizes_of_spin_moments_μB": {"Mn": 3.87}}, "without_it_on_the_same_k_points": {"sizes_of_spin_moments_μB": {"Mn": 3.87}}, "list_of_orders": [{"order": "the ground state's order (spins opposed in all of the Mn–Mn pairs at 3.81 Å, all at 5.82 Å and all at 6.89 Å)", "energy_meV_per_magnetic_atom": -82}, {"order": "spins opposed in all of the Mn–Mn pairs at 3.81 Å, all at 5.82 Å and none at 6.89 Å", "energy_meV_per_magnetic_atom": -36}, {"order": "spins opposed in none of the Mn–Mn pairs at 3.81 Å, none at 5.82 Å and all at 6.89 Å", "energy_meV_per_magnetic_atom": -28}, {"order": "spins opposed in all of the Mn–Mn pairs at 3.81 Å, none at 5.82 Å and all at 6.89 Å", "energy_meV_per_magnetic_atom": -25}, {"order": "parallel spins", "energy_meV_per_magnetic_atom": 0}]}, "ground_state": {"method": "r²SCAN", "program": "dft", "energy_above_hull_meV_per_atom": 0}, "notes_on_the_results": {"notes": ["By their coarse meshes of k-points, the list's energies can be several meV off.", "Spins are opposed in all of the Mn–Mn pairs at 3.74 Å and in none at 4.54 Å. The spins form alternating (001) layers, 2.9 to 6.8 Å apart.", "This is the lowest state found from 12 collinear starts. The list's distances and energies, per Mn, are from rougher runs with fewer k-points, on the structure relaxed from parallel spins. With the two compared states relaxed and with the full k-points, this state lies 94 meV per Mn below parallel spins. The list leaves out further states, from +0.5 up."]}}